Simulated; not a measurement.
{"formula": "Ba2CoTeO6", "space_group": "Fm-3m", "property": "phonon spectrum", "method": {"name": "harmonic phonons by finite displacements in r²SCAN+U", "program": "The DFT code for the forces and phonopy 4.13 for the interpolation, with our own scripts for the force constants and sums", "known_error": "In our tests of r²SCAN on magnetic insulators, mostly with a U, the highest optical frequency at Γ, without any longitudinal shift, was typically 1% from the measured one and at worst 35% (17 crystals), and the entropy, which lacks the spins' part, up to 22% too low (4)."}, "notes": ["The force constants are from frozen waves at 6 distinct wavevectors, on a superlattice that is at least 11 Å across.", "Its magnetic state has less symmetry than its space group, as has any distortion that comes with it, which can split modes, and where it makes two kinds of one named point, the softer is listed.", "The LO–TO splitting is from Born charges and ε∞ found by perturbation theory with PBEsol+U, on the crystal as relaxed in PBEsol+U, with a U of 3.32 eV on Co, so the longitudinal modes and the highest frequency are less sure than the rest.", "The sums over the modes are given whether or not the crystal survives to each temperature, and leave out anharmonicity, thermal expansion and the spins' part.", "An instability between the calculated wavevectors could be missed, as could a weak one to a uniform strain.", "The Debye temperature is that of a Debye spectrum with the same mean frequency, and can lie far from the usual one, which rests on the sound waves.", "The dispersion's lines are in the reciprocal axes of the conventional cell, and run from Γ up to the wave that doubles the primitive cell. A point with * is interpolated, which is least sure for the lowest branches, and can make a real mode imaginary. At ζ = 0 the longitudinal modes have their shift for that direction. The moments make some equivalent directions unlike. Each line is only one of those, and its indices don't say which.", "The values leave out spin–orbit coupling.", "The remaining notes are on the crystal's structure and ground state.", "In our tests on oxides, the gap in r²SCAN with a U missed measured ones by 0.5 eV on average, and was about as often too wide as too narrow.", "r²SCAN+U can choose the wrong magnetic order, or give one to a crystal that really has none."], "caution": "Some of these results are doubtful; see the notes after them.", "values": {"has_imaginary_modes": false, "highest_frequency_cm-1": 709, "optical_frequencies_at_gamma_cm-1": [124, 124, 125, 127, 130, 130, 143, 143, 146, 192, 197, 199, 269, 273, 273, 353, 353, 357, 383, 384, 390, 500, 501, 597, 601, 601, 698], "frequencies_at_zone_boundary_cm-1": {"L": [81, 82, 102, 102, 112, 113, 154, 155, 169, 176, 177, 191, 199, 200, 209, 253, 303, 303, 352, 353, 373, 373, 430, 441, 561, 561, 564, 565, 686, 709], "X": [98, 98, 100, 105, 105, 138, 140, 148, 157, 166, 188, 197, 199, 216, 219, 287, 292, 301, 363, 367, 370, 374, 431, 449, 500, 600, 602, 610, 662, 690]}, "dispersion_cm-1": {"(ζ, 0, 0)": {"ζ = 0": [0, 0, 0, 124, 124, 125, 127, 130, 130, 143, 145, 153, 194, 199, 252, 269, 273, 273, 353, 356, 383, 384, 390, 423, 500, 501, 598, 601, 680, 698], "ζ = 1/2*": [67, 68, 102, 112, 115, 116, 141, 142, 144, 168, 171, 173, 201, 204, 214, 278, 282, 287, 354, 356, 381, 386, 409, 435, 501, 551, 600, 602, 670, 702], "ζ = 1": [98, 98, 100, 105, 105, 138, 140, 148, 157, 166, 188, 197, 199, 216, 219, 287, 292, 301, 363, 367, 370, 374, 431, 449, 500, 600, 602, 610, 662, 690]}, "(ζ, ζ, 0)": {"ζ = 0": [0, 0, 0, 124, 124, 125, 127, 130, 130, 143, 146, 152, 192, 199, 253, 269, 273, 273, 353, 357, 383, 384, 390, 421, 500, 501, 597, 601, 681, 698], "ζ = 1/2*": [70, 87, 102, 112, 118, 123, 146, 152, 167, 173, 174, 181, 192, 207, 212, 275, 287, 304, 354, 358, 377, 383, 422, 436, 532, 560, 564, 603, 682, 705], "ζ = 1": [98, 98, 100, 104, 105, 138, 140, 149, 157, 167, 189, 197, 198, 217, 219, 287, 292, 300, 363, 367, 371, 374, 432, 449, 500, 600, 602, 610, 661, 692]}, "(ζ, ζ, ζ)": {"ζ = 0": [0, 0, 0, 124, 124, 125, 127, 130, 130, 143, 145, 153, 193, 198, 253, 269, 273, 273, 353, 357, 383, 384, 390, 422, 500, 501, 598, 601, 681, 698], "ζ = 1/4*": [50, 52, 101, 115, 117, 118, 147, 148, 149, 150, 158, 159, 194, 197, 242, 265, 285, 288, 350, 354, 381, 387, 403, 431, 520, 522, 589, 592, 683, 705], "ζ = 1/2": [82, 83, 101, 103, 112, 113, 153, 154, 168, 174, 176, 191, 199, 202, 210, 257, 299, 303, 353, 358, 374, 378, 425, 436, 558, 561, 562, 563, 686, 709]}}, "density_of_states": {"bin_width_cm-1": 40, "percent_of_modes": [0, 2, 16, 10, 15, 6, 3, 7, 5, 9, 6, 1, 2, 4, 6, 2, 2, 5]}, "mean_frequency_cm-1": 302, "mean_frequency_by_element_cm-1": {"Ba": 116, "Co": 182, "Te": 259, "O": 391}, "debye_temperature_of_the_mean_frequency_K": 579, "widest_gap_cm-1": 51, "branch_groups": [{"branches": 18, "range_cm-1": [0, 308], "kinetic_energy_percent": {"O": 40, "Ba": 33, "Co": 16, "Te": 10}}, {"branches": 6, "range_cm-1": [349, 449], "kinetic_energy_percent": {"O": 85, "Te": 13}}, {"branches": 4, "range_cm-1": [497, 610], "kinetic_energy_percent": {"O": 94}}, {"branches": 2, "range_cm-1": [661, 709], "kinetic_energy_percent": {"O": 96}}], "zero_point_energy_meV_per_atom": 56.1, "vibrational_free_energy_meV_per_atom": {"50 K": 56, "100 K": 54, "200 K": 42, "298 K": 22, "600 K": -77, "1000 K": -265}, "vibrational_entropy_J_per_K_mol_atoms": {"50 K": 1.6, "100 K": 6.3, "200 K": 15.7, "298 K": 23.2, "600 K": 38.7, "1000 K": 51.0}, "isochoric_heat_capacity_J_per_K_mol_atoms": {"50 K": 3.9, "100 K": 10.0, "200 K": 17.0, "298 K": 20.4, "600 K": 23.6, "1000 K": 24.4}, "isochoric_specific_heat_at_298_K_J_per_g_K": 0.365, "mean_on_site_force_constant_N_per_m": {"Ba": 122, "Co": 124, "Te": 696, "O": 172}, "rms_displacement_along_one_axis_at_298_K_Å": {"Ba": 0.073, "Co": 0.073, "Te": 0.053, "O": 0.087}, "rms_displacement_along_one_axis_at_0_K_Å": {"Ba": 0.034, "Co": 0.041, "Te": 0.027, "O": 0.059}}, "structure": {"cell": {"a": 8.155}, "sites": [["Ba", "8c", 0.25, 0.25, 0.25], ["Co", "4a", 0, 0, 0], ["Te", "4b", 0.5, 0.5, 0.5], ["O", "24e", 0.2622, 0, 0]], "relaxed_in": "r²SCAN+U (U = 2.3 eV on Co)", "starting_structure": "a calculated one from the Alexandria database"}, "ground_state": {"method": "r²SCAN+U", "program": "dft", "energy_above_hull_meV_per_atom": 0, "magnetic_order": "antiferromagnetic"}, "notes_on_the_results": {"notes": ["The optical frequencies at Γ are without the shift of the longitudinal modes, which takes none above the highest.", "The zone's boundary is listed only where a wave doubles the cell. The softest mode there has 63% of its kinetic energy on Ba, 22% on Te and 14% on O, and moves the atoms mostly across the wavevector. Ba moves furthest.", "The forces are those of its calculated antiferromagnetic order at 0 K.", "Its d or f orbitals are ordered, and how its modes split depends on which of their states the search found."]}, "run_times": {"this_property": ["r²SCAN+U single point, 85 runs (spin-polarised): from 20 s (20 atoms, 96 k-points) to 1.7 min (40 atoms, 48 k-points) on 16 vCPUs (AMD EPYC), summing to 81 min.", "PBEsol+U single point, 4 runs (20 atoms, spin-polarised): from 12 s (24 k-points, light settings) to 19 s (36 k-points) on 4 vCPUs (AMD EPYC), summing to 60 s.", "PBEsol+U search for the lowest filling of the orbitals, 2 runs (20 atoms, 8 k-points, spin-polarised, light settings): 7 to 36 s each on 4 vCPUs (AMD EPYC).", "PBEsol+U relaxation, 2 runs (20 atoms, spin-polarised): 13 s (36 k-points, 6 steps) and 25 s (150 k-points, 2 steps) on 16 vCPUs (AMD EPYC).", "PBEsol+U single point with band energies, 3 runs (20 atoms, 150 k-points, spin-polarised): from 16 s (bands at 10 k-points) to 27 s (bands at 97 k-points) on 16 vCPUs (AMD EPYC), summing to 61 s.", "PBEsol+U DFPT permittivity and Born charges with their ground state (20 atoms, 96 k-points, 384-point k-mesh for the field's response in a reduced basis, spin-polarised): 6.8 min on 16 vCPUs (AMD EPYC).", "phonopy, phonon spectrum and thermal properties from given force constants (10 atoms): 5 s on 4 vCPUs (AMD EPYC).", "phonopy, phonon density of states from given force constants (10 atoms): 4 s on 4 vCPUs (AMD EPYC).", "phonopy, phonon dispersion from given force constants (10 atoms): 2 s on 4 vCPUs (AMD EPYC).", "Together these used 24 vCPU-hours."]}}